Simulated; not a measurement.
{"formula": "K2TlI3", "space_group": "Immm", "property": "electric field gradients and quadrupole couplings", "method": {"name": "r²SCAN+rVV10", "program": "dft", "known_error": "In our tests on 74 crystals, 83 quadrupole couplings of various elements lay typically 10% from the measured ones, and within 25% four times in five, though small ones can be far off."}, "notes": ["The gradients are for atoms at rest. Vzz is the tensor's principal value of largest size. A coupling is the size of eQVzz/h, for the isotope's tabulated quadrupole moment Q (Stone, IAEA, INDC(NDS)-0833, 2021). A site's number counts its element's sites in the structure's order.", "Spin–orbit coupling is left out, which can move the gradients at and beside Tl and I. In our tests it moved some heavy elements' by next to nothing, and Bi's in Bi₂Se₃ by over half.", "We haven't compared a gradient at Tl with measurement, so the known error doesn't cover it.", "The remaining notes are on the crystal's structure and ground state.", "Without spin–orbit coupling, the gap in r²SCAN+rVV10 of a halide of Tl or Pb is typically about 10% too narrow.", "With spin–orbit coupling a gap in r²SCAN+rVV10 is usually too narrow, so it needn't be nearer the real one than the gap without."], "structure": {"cell": {"a": 4.936, "b": 6.984, "c": 14.871}, "sites": [["K", "4i", 0, 0, 0.3341], ["Tl", "2a", 0, 0, 0], ["I", "2d", 0.5, 0, 0.5], ["I", "4j", 0.5, 0, 0.1674]], "relaxed_in": "r²SCAN+rVV10", "starting_structure": "a calculated one from the Alexandria database"}, "values": {"sites": {"K": {"Vzz_1e21_V_per_m2": 0.029, "asymmetry": 0.57, "isotope": "39K", "quadrupole_coupling_size_MHz": 0.042, "highest_NQR_line_MHz": 0.022}, "Tl": {"Vzz_1e21_V_per_m2": -1.23, "asymmetry": 0.14}, "I1": {"Vzz_1e21_V_per_m2": 8.29, "asymmetry": 0.01, "Vzz_axis": "along b (towards a neighbouring Tl)", "isotope": "127I", "quadrupole_coupling_size_MHz": 138, "highest_NQR_line_MHz": 41.4}, "I2": {"Vzz_1e21_V_per_m2": -3.9, "asymmetry": 0.23, "Vzz_axis": "along b (towards a neighbouring K)", "isotope": "127I", "quadrupole_coupling_size_MHz": 64.9, "highest_NQR_line_MHz": 19.3}}}, "ground_state": {"method": "r²SCAN+rVV10", "program": "dft", "energy_above_hull_meV_per_atom": 8, "magnetic_order": "none"}, "notes_on_the_results": {"notes": ["By Löwdin's projections, I1's p orbital along the axis of Vzz holds 1.76 electrons, and the two across it 1.91 each on average; I2's p orbital along the axis of Vzz holds 1.91 electrons, and the two across it 1.84 each on average. These counts move charge from anions to cations, so they compare only between sites with like neighbours, and to about 0.03 electron. In our tests an imbalance of under 0.2 electron followed the gradient poorly."]}, "run_times": {"this_property": ["r²SCAN+rVV10 single point with electric field gradients (6 atoms, 144 k-points): 16 s on 4 vCPUs (Intel Xeon).", "r²SCAN+rVV10 single point (6 atoms, 144 k-points): 18 s on 4 vCPUs (Intel Xeon).", "Together these used 2.3 vCPU-minutes."]}}